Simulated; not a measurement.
{"formula": "(BCl3)(BI2Cl)", "space_group": "Pm", "property": "band gap", "method": {"name": "HSE06, without phonons or spin–orbit coupling, but for the values that name the coupling", "program": "dft", "known_error": ""}, "notes": ["HSE06's band edges were sought on its k-mesh, at points where the ground state's bands lie at or near their edges, and where its own levels pointed to a narrower gap. So a place that symmetry doesn't fix is usually taken from those bands, and is only rough.", "The change that spin–orbit coupling makes to the gap is from HSE06 made self-consistent with it.", "Coordinates of k are in the reciprocal axes of the conventional cell."], "values": {"band_gap_eV": 3.94, "gap_type": "indirect", "valence_top_at": "near k = (0.23, 0.33, 0.38)", "conduction_bottom_at": "zone-boundary point k = (0, 0.5, 0)", "least_direct_gap_eV": 4.25, "least_direct_gap_at": "zone-boundary point k = (0, 0.5, 0.5)", "band_gap_with_spin_orbit_eV": 3.83, "least_direct_gap_with_spin_orbit_eV": 4.08}, "structure": {"cell": {"a": 6.439, "b": 6.68, "c": 6.717, "beta": 118.8}, "sites": [["B", "1a", 0, 0, 0], ["B", "1b", 0.3214, 0.5, 0.6887], ["I", "1a", 0.6841, 0, 0.683], ["I", "1a", 0.9671, 0, 0.2992], ["Cl", "1a", 0.2759, 0, 0.0133], ["Cl", "1b", 0.0397, 0.5, 0.665], ["Cl", "1b", 0.3521, 0.5, 0.4445], ["Cl", "1b", 0.571, 0.5, 0.9564]], "relaxed_in": "r²SCAN+rVV10", "starting_structure": "a calculated one from the Open Quantum Materials Database"}, "ground_state": {"method": "r²SCAN+rVV10", "program": "dft", "energy_above_hull_meV_per_atom": 24, "band_gap_eV": 3.23, "band_gap_with_spin_orbit_eV": 3.14, "magnetic_order": "none"}, "run_times": {"this_property": ["HSE06 single point with band energies, 2 runs (8 atoms): 15 s (20 k-points, bands at 3 k-points) and 18 s (3×3×3 k-mesh, bands at 8 k-points) on 16 vCPUs (Intel Xeon).", "HSE06+SOC single point with band energies (8 atoms, 20 k-points, bands at 3 k-points): 2.9 min on 16 vCPUs (Intel Xeon).", "Together these used 55 vCPU-minutes."]}}